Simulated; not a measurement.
{"formula": "C40H26Br2", "space_group": "C2", "property": "refractive index and optical absorption", "method": {"name": "r²SCAN+rVV10 by independent particles, moved to HSE06's gap, without excitons, local fields, phonons or spin–orbit coupling", "program": "dft", "known_error": "In our tests on three crystals of molecules or rare-gas atoms the refractive index was 6 to 9% too high, partly because their relaxed cells are denser than the measured ones."}, "notes": ["Local fields, which are strong in a molecule or a molecular ion, would lower the index most along its bonds, and can halve the birefringence.", "The onsets rest on HSE06's gap, which is too narrow in such crystals, and leave out excitons, which lower a real edge and so take back much of that error, or reverse it. In our two tests, that gap lay 0.3 and 0.4 eV above the measured edge of absorption.", "Coordinates of k are in the reciprocal axes of the conventional cell.", "The remaining notes are on the crystal's structure and ground state.", "In a crystal of molecules, the gap in r²SCAN+rVV10 was typically 35 to 45% narrower than by G₀W₀ in our tests."], "structure": {"cell": {"a": 25.576, "b": 5.44, "c": 10.976, "beta": 110.98}, "sites": [["C", "4c", 0.021, -0.0004, 0.2383], ["C", "4c", 0.0268, 0.7795, 0.0429], ["C", "4c", 0.0351, 0.0241, 0.3721], ["C", "4c", 0.0408, 0.8018, 0.1859], ["C", "4c", 0.0692, 0.8495, 0.4564], ["C", "4c", 0.0758, 0.6303, 0.2714], ["C", "4c", 0.075, 0.7822, 0.9982], ["C", "4c", 0.08, 0.6132, 0.9066], ["C", "4c", 0.0894, 0.6526, 0.4053], ["C", "4c", 0.1151, 0.9693, 0.044], ["C", "4c", 0.123, 0.6391, 0.859], ["C", "4c", 0.1376, 0.4827, 0.7625], ["C", "4c", 0.1574, 1, 0.9943], ["C", "4c", 0.1608, 0.8364, 0.9], ["C", "4c", 0.188, 0.6126, 0.7528], ["C", "4c", 0.2001, 0.8242, 0.8317], ["C", "4c", 0.2212, 0.5486, 0.6821], ["C", "4c", 0.2235, 0.4202, 0.2389], ["C", "4c", 0.2346, 0.2035, 0.311], ["C", "4c", 0.2437, 0.9802, 0.8343], ["H", "4c", 0.0056, 0.1348, 0.8276], ["H", "4c", 0.0199, 0.1813, 0.4104], ["H", "4c", 0.0497, 0.4661, 0.8728], ["H", "4c", 0.0801, 0.8686, 0.5611], ["H", "4c", 0.092, 0.4763, 0.2329], ["H", "4c", 0.1032, 0.4731, 0.6679], ["H", "4c", 0.1166, 0.5167, 0.4693], ["H", "4c", 0.1116, 0.0962, 0.1169], ["H", "4c", 0.1468, 0.2924, 0.7958], ["H", "4c", 0.187, 0.1498, 0.0284], ["H", "4c", 0.1893, 0.5392, 0.238], ["H", "4c", 0.2138, 0.3827, 0.6239], ["H", "4c", 0.2471, 0.6462, 0.1071], ["Br", "4c", 0.1863, 0.1026, 0.3991]], "relaxed_in": "r²SCAN+rVV10", "starting_structure": "a measured one from the Crystallography Open Database"}, "values": {"refractive_index_at_long_wavelengths": 1.91, "electronic_permittivity": 3.65, "refractive_index_at_589_nm": 2.03, "refractive_index_at_589_nm_by_polarisation": {"along b": 1.85, "at 46° from c": 1.86, "at 25° from a": 2.32}, "birefringence_at_long_wavelengths": 0.336, "birefringence_at_589_nm": 0.472, "abbe_number": 8.1, "onset_of_direct_absorption_at_1_per_μm_eV": 3.17, "onset_above_band_gap_eV": 0.12, "onset_of_direct_absorption_at_10_per_μm_eV": 3.17, "direct_absorption_at_589_nm_per_μm": 0, "efficiency_of_an_ideal_solar_cell_0.5_μm_thick_by_direct_absorption_percent": 2.4}, "ground_state": {"method": "r²SCAN+rVV10", "program": "dft", "energy_above_hull_meV_per_atom": 168, "magnetic_order": "none"}, "notes_on_the_results": {"notes": ["Every transition is moved up by 0.60 eV, which makes the least direct gap 3.17 eV, as in HSE06. The band gap in HSE06 is 3.05 eV, and without phonons nothing is absorbed between the two.", "The transition across r²SCAN+rVV10's least direct gap, at a point near k = (0, 0.4, 0.5), is allowed: its Kane energy 2|p|²/m is 1.81 eV, as a mean over polarisations.", "Some polarisation reaches 1 per μm at 3.17 eV, and at 3.81 eV all of them do, a spread of 0.64 eV. The first polarisation lies at 6° from a and the last nearly perpendicular to the bc plane, 31° apart. In between, the strongest absorption falls back to 0.01 per μm, at 3.62 eV.", "Up to 10 eV, the mean ε₂, smoothed by 0.1 eV, has peaks of 4.4 at 3.3 eV, 3.1 at 4.3 eV, 4.2 at 6.0 eV and 1.8 at 9.0 eV.", "Sunlight (AM1.5G) offers 1.6 mA/cm² above the band gap of 3.05 eV, of which a film 500 nm thick on a mirror, with no reflection at its front, absorbs 1.0 by direct transitions. With only the radiative loss of a perfect absorber with that gap, a film's efficiency would be 2.4%."]}, "run_times": {"this_property": ["HSE06 single point with band energies (68 atoms, 15 k-points, bands at 8 k-points): 76 s on 32 vCPUs (Intel Xeon).", "r²SCAN+rVV10 single point with independent-particle optics (68 atoms, 24 k-points, 12-point k-mesh for the optics, 269 bands, k·p interpolation between the k-points): 34 s on 16 vCPUs (AMD EPYC).", "r²SCAN+rVV10 single point with independent-particle optics (68 atoms, 24 k-points, 1 k-point for the optics, 97 empty bands): 50 s on 16 vCPUs (AMD EPYC).", "Together these used 63 vCPU-minutes."]}}